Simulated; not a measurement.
{"formula": "HfTe5", "space_group": "Cmcm", "property": "electric field gradients and quadrupole couplings", "method": {"name": "r²SCAN+rVV10", "program": "dft", "known_error": "In our tests on 74 crystals, 83 quadrupole couplings of various elements lay typically 10% from the measured ones, and within 25% four times in five, though small ones can be far off."}, "notes": ["The gradients are for atoms at rest. Vzz is the tensor's principal value of largest size. A coupling is the size of eQVzz/h, for the isotope's tabulated quadrupole moment Q (Stone, IAEA, INDC(NDS)-0833, 2021). A site's number counts its element's sites in the structure's order.", "Spin–orbit coupling is left out, which can move the gradients at and beside Hf and Te. In our tests it moved some heavy elements' by next to nothing, and Bi's in Bi₂Se₃ by over half."], "caution": "Some of these results are doubtful; see the notes after them.", "structure": {"cell": {"a": 3.997, "b": 14.734, "c": 13.708}, "sites": [["Hf", "4c", 0, 0.1839, 0.25], ["Te", "4c", 0, 0.8334, 0.25], ["Te", "8f", 0, 0.289, 0.0657], ["Te", "8f", 0, 0.4294, 0.6495]], "relaxed_in": "r²SCAN+rVV10", "starting_structure": "a measured one from the Crystallography Open Database"}, "values": {"sites": {"Hf": {"Vzz_1e21_V_per_m2": -6.75, "asymmetry": 0.06, "Vzz_axis": "along c", "isotope": "177Hf", "quadrupole_coupling_size_MHz": 550, "highest_NQR_line_MHz": 118}, "Te1": {"Vzz_1e21_V_per_m2": -23.8, "asymmetry": 0.65}, "Te2": {"Vzz_1e21_V_per_m2": -56.7, "asymmetry": 0.19}, "Te3": {"Vzz_1e21_V_per_m2": 66.1, "asymmetry": 0.11}}}, "ground_state": {"method": "r²SCAN+rVV10", "program": "dft", "energy_above_hull_meV_per_atom": 0, "magnetic_order": "none"}, "notes_on_the_results": {"notes": ["At Te1, Te2 and Te3, a coarser mesh of k-points may change the gradient by up to a quarter, or by 0.04 × 10²¹ V/m² where it is small.", "The remaining notes are on the crystal's structure and ground state.", "The ground state's bands, in r²SCAN+rVV10, touch or overlap only slightly, and that functional can close a real gap.", "Spin–orbit coupling takes the ground state's density of states at the Fermi level from 0.03 to 0.00 per eV per atom."]}, "run_times": {"this_property": ["r²SCAN+rVV10 single point with electric field gradients, 2 runs (12 atoms): 24 s (240 k-points) and 30 s (576 k-points) on 16 vCPUs."]}}